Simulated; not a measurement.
{"formula": "Cr2CoC", "space_group": "Pnma", "property": "Bader charges", "method": {"name": "r²SCAN, with Bader's analysis of the density", "program": "our DFT code", "known_error": "In our tests on over 100 crystals, our DFT code's and VASP's mean charges of an element differed by 0.01 e in the median, and by about 0.3 e at most, in perchlorates, where our DFT code's match a calculation with all the electrons."}, "notes": ["A Bader charge is not an oxidation state: in a salt it's usually smaller, and in an alloy it also counts how the atoms share the space.", "Our own script averages the atoms' charges, and gives any maximum of the density on a bond between two like atoms of a non-metal or metalloid to those atoms.", "Electrons between the atoms, as in an electride, count as an atom's unless the density has a maximum there.", "The remaining notes are on the crystal's structure and ground state.", "r²SCAN puts the magnetic metals Cr, Fe and Co too low in energy beside many of their compounds, so one that has been made can seem unstable, most of all where that element is among its competing phases.", "r²SCAN can give a metal moments that are too large, or that the real one lacks, and can choose the wrong order."], "values": {"mean_charges_e": {"Cr": 0.78, "Co": -0.09, "C": -1.48}, "mean_basin_volumes_Å3": {"Cr": 9.8, "Co": 11.2, "C": 9.2}}, "structure": {"cell": {"a": 5.188, "b": 6.698, "c": 4.606}, "sites": [["Cr", "8d", 0.1821, 0.0666, 0.1748], ["Co", "4c", 0.0405, 0.25, 0.6614], ["C", "4c", 0.3723, 0.25, 0.4772]], "relaxed_in": "r²SCAN", "starting_structure": "a calculated one, made by putting other elements into a structure from the Materials Project or the Crystallography Open Database and relaxing it with the learned potential PET-OMat"}, "ground_state": {"method": "r²SCAN", "program": "our DFT code", "energy_above_hull_meV_per_atom": 82, "magnetic_order": "antiferromagnetic"}, "run_times": {"this_property": ["Our DFT code, r²SCAN single point with Bader charges (16 atoms, 560 k-points, spin-polarised): 2.0 min on 16 vCPUs (Intel Xeon)."]}}